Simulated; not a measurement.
{"formula": "CuSF", "space_group": "P-1", "property": "Bader charges", "method": {"name": "r²SCAN, with Bader's analysis of the density", "program": "our DFT code", "known_error": "In our tests on over 100 crystals, our DFT code's and VASP's mean charges of an element differed by 0.01 e in the median, and by about 0.3 e at most, in perchlorates, where our DFT code's match a calculation with all the electrons."}, "notes": ["Sites are numbered by element in the order of the structure's list, and are given only where an element's atoms differ by 0.05 e or more.", "A Bader charge is not an oxidation state: in a salt it's usually smaller, and in an alloy it also counts how the atoms share the space.", "Our own script averages the atoms' charges, and gives any maximum of the density on a bond between two like atoms of a non-metal or metalloid to those atoms.", "Electrons between the atoms, as in an electride, count as an atom's unless the density has a maximum there.", "The remaining notes are on the crystal's structure and ground state.", "Without a U, r²SCAN can turn an insulating oxide or halide with moments into a metal."], "caution": "The crystal's structure or ground state is in some doubt; see the notes after the results.", "values": {"mean_charges_e": {"Cu": 0.98, "S": -0.25, "F": -0.74}, "charges_of_unlike_sites_e": {"Cu1": 1.1, "Cu2": 0.87}, "mean_basin_volumes_Å3": {"Cu": 10.5, "S": 18.9, "F": 12.9}}, "structure": {"cell": {"a": 3.423, "b": 4.493, "c": 5.57, "alpha": 83.08, "beta": 84.87, "gamma": 89.58}, "sites": [["Cu", "1a", 0, 0, 0], ["Cu", "1h", 0.5, 0.5, 0.5], ["S", "2i", 0.014, 0.1886, 0.3801], ["F", "2i", 0.4008, 0.266, 0.8621]], "relaxed_in": "r²SCAN", "starting_structure": "a calculated one from the Open Quantum Materials Database"}, "ground_state": {"method": "r²SCAN", "program": "our DFT code", "energy_above_hull_meV_per_atom": 50, "magnetic_order": "antiferromagnetic"}, "notes_on_the_results": {"notes": ["The remaining notes are on the crystal's structure and ground state.", "The crystal's relaxation began in space group P2/m with 6 atoms in the primitive cell, and didn't keep that symmetry.", "DFT often gives a metal weak moments that the real one lacks, so this one's may not be real.", "Against the structure on which the magnetic orders were first compared, the lowest one's relaxation strains the crystal by up to 4.7% and shifts atoms by up to 0.34 Å."]}, "run_times": {"this_property": ["Our DFT code, r²SCAN single point with Bader charges (12 atoms, 576 k-points, spin-polarised): 59 s on 16 vCPUs (AMD EPYC)."]}}